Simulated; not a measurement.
{"conductor": "W (bcc)", "space_group": "Im-3m (229)", "shape": "a free-standing (110) film", "atoms_in_the_bare_cut's_repeat": "W3", "nominal_thickness_nm_at_r²SCAN's_lattice": 0.67, "series": ["The (110) films of W (bcc)", "Conductors' bare films of about 0.7 nm in thickness"], "about": "The ballistic conductance counts the channels that are open along the current, with the atoms at rest. It's the most that this perfect periodic structure could pass, with ideal contacts, and isn't a resistivity: a real line conducts far less once it's longer than a mean free path, and roughness can scatter its surface's states most.", "method": "Plane-wave PAW DFT in VASP, in r²SCAN, PBEsol, RPBE and PBEsol+SOC, at 450 eV, with the datasets W_sv, about 15 Å of vacuum and no dipole correction. The structure is r²SCAN's, and in PBEsol and RPBE it's scaled evenly to that method's own bulk volume, without being relaxed again. PBEsol+SOC adds spin–orbit coupling to PBEsol's converged potential, without further self-consistency. The self-consistent run, which gives the work function, has a Gaussian smearing of 0.06 eV, and k-points that span 60 Å or more. In its fixed potential we took the bands and their slopes at 951 k-points in r²SCAN, on a mesh that is 2 times as fine near the Fermi level. Our own script then continued each level linearly across its cell of that mesh, found the chemical potential at 300 K, and averaged the number of open channels over the electrons' energies. The bulk's values are calculated likewise, along the same direction. The nominal thickness is that of a layer that holds the conductor's atoms at the bulk's mean volume for an atom. The excess energy is at 0 K, over as much of the bulk crystal as its atoms make. 1 fΩ m² is 10⁻¹⁵ Ω m², and one quantum is 77.5 µS.", "structure_found_by": "It's a flat cut through the crystal. It keeps r²SCAN's bulk lattice along its plane, in the shortest repeat. PBEsol relaxed all its atoms, both as cut and from a shaken start with no symmetry. The shaken one ended no lower, to within 4 meV, so r²SCAN then relaxed the other. Longer repeats and other packings weren't searched, so it needn't be the lowest form, and a real film might reconstruct or break up. r²SCAN's relaxation has 0.1 eV of smearing, and k-points that span 40 Å or more. With those it also tried a start with parallel moments and one with mixed signs. No moment of 0.1 μB stayed that lowers the cell by 3 meV, so the final runs start with no spin.", "tests": "Our sums gave free electrons' exact conductance within 1% in one, two and three dimensions, but they can miscount at a node or a small gap, usually upwards, unless the mesh there is very fine. Several metals' bulk conductances are within about 1% of those that a second code, our DFT code, gave by another method, and CoSi's and CuAl2's within 3%. A finer mesh moved most tested bulks' by at most about 1%. In seven films, of Cu, Ru, Mo, NiAl, MoP, CoSi and NbAs, a cutoff of 600 eV, 5 Å more vacuum, denser k-points or a finer mesh for the bands moved r²SCAN's conductance by at most 1.1%, its excess energy by 0.4% and its work function by 0.03 eV (0.7%). ", "lab_check": "The conductance hasn't been checked against measurements. The work functions missed our check, on 24 clean faces of ten elements, in films of 1.5 nm or more, against Derry, Kern and Worth's recommended values (as arXiv:1902.07811 quotes them). On average r²SCAN's were 0.28 eV (5.9%) off, PBEsol's 0.20 eV (4.2%) and RPBE's 0.41 eV (8.7%), mostly too low, where our mark was 5%. Their changes between faces were 38 to 43% off, against a mark of 35%, though about 89% had the right sign.", "results": {"r²SCAN": {"ballistic_conductance_along": {"[1-1-1]": {"in_quanta_of_2e2_over_h_per_nm_of_width": 11.7, "per_area_of_the_cross_section_per_fOhm_m2": 1.34, "the_bulk's_per_fOhm_m2": 0.834, "over_the_bulk's": 1.61, "quanta_with_the_chemical_potential_shifted_by_eV": {"-0.2": 12.9, "-0.1": 12.2, "+0.1": 11.6, "+0.2": 11.8}, "conductivity_over_the_bulk's_if_all_states_had_one_lifetime": 1.22}, "[001]": {"in_quanta_of_2e2_over_h_per_nm_of_width": 11.0, "per_area_of_the_cross_section_per_fOhm_m2": 1.27, "the_bulk's_per_fOhm_m2": 0.875, "over_the_bulk's": 1.45, "quanta_with_the_chemical_potential_shifted_by_eV": {"-0.2": 13.3, "-0.1": 12.1, "+0.1": 10.8, "+0.2": 10.9}, "conductivity_over_the_bulk's_if_all_states_had_one_lifetime": 1.14}}, "density_of_states_at_the_chemical_potential_per_eV_and_atom_of_the_conductor": 0.75, "the_bulk's_density_of_states": 0.37, "work_function_eV": 4.91, "excess_energy_eV_per_atom": 1.069, "excess_energy_per_nominal_surface_J_m2": 3.61}, "PBEsol": {"lengths_scaled_by": 0.9949, "ballistic_conductance_along": {"[1-1-1]": {"in_quanta_of_2e2_over_h_per_nm_of_width": 12.9, "per_area_of_the_cross_section_per_fOhm_m2": 1.49, "the_bulk's_per_fOhm_m2": 0.953, "over_the_bulk's": 1.56, "quanta_with_the_chemical_potential_shifted_by_eV": {"-0.2": 14.0, "-0.1": 13.6, "+0.1": 12.3, "+0.2": 12.4}, "conductivity_over_the_bulk's_if_all_states_had_one_lifetime": 1.17}, "[001]": {"in_quanta_of_2e2_over_h_per_nm_of_width": 12.4, "per_area_of_the_cross_section_per_fOhm_m2": 1.44, "the_bulk's_per_fOhm_m2": 0.989, "over_the_bulk's": 1.45, "quanta_with_the_chemical_potential_shifted_by_eV": {"-0.2": 14.3, "-0.1": 13.5, "+0.1": 11.3, "+0.2": 11.1}, "conductivity_over_the_bulk's_if_all_states_had_one_lifetime": 1.1}}, "density_of_states_at_the_chemical_potential_per_eV_and_atom_of_the_conductor": 0.921, "the_bulk's_density_of_states": 0.442, "work_function_eV": 4.95, "excess_energy_eV_per_atom": 1.075, "excess_energy_per_nominal_surface_J_m2": 3.67}, "RPBE": {"lengths_scaled_by": 1.008, "ballistic_conductance_along": {"[1-1-1]": {"in_quanta_of_2e2_over_h_per_nm_of_width": 12.1, "per_area_of_the_cross_section_per_fOhm_m2": 1.38, "the_bulk's_per_fOhm_m2": 0.862, "over_the_bulk's": 1.6, "quanta_with_the_chemical_potential_shifted_by_eV": {"-0.2": 13.4, "-0.1": 12.9, "+0.1": 11.8, "+0.2": 12.0}, "conductivity_over_the_bulk's_if_all_states_had_one_lifetime": 1.2}, "[001]": {"in_quanta_of_2e2_over_h_per_nm_of_width": 11.4, "per_area_of_the_cross_section_per_fOhm_m2": 1.31, "the_bulk's_per_fOhm_m2": 0.901, "over_the_bulk's": 1.45, "quanta_with_the_chemical_potential_shifted_by_eV": {"-0.2": 13.8, "-0.1": 12.8, "+0.1": 10.8, "+0.2": 10.8}, "conductivity_over_the_bulk's_if_all_states_had_one_lifetime": 1.12}}, "density_of_states_at_the_chemical_potential_per_eV_and_atom_of_the_conductor": 0.899, "the_bulk's_density_of_states": 0.428, "work_function_eV": 4.72, "excess_energy_eV_per_atom": 0.957, "excess_energy_per_nominal_surface_J_m2": 3.18}, "PBEsol+SOC": {"lengths_scaled_by": 0.9949, "ballistic_conductance_along": {"[1-1-1]": {"in_quanta_of_2e2_over_h_per_nm_of_width": 11.8, "per_area_of_the_cross_section_per_fOhm_m2": 1.37, "the_bulk's_per_fOhm_m2": 0.869, "over_the_bulk's": 1.57, "quanta_with_the_chemical_potential_shifted_by_eV": {"-0.2": 12.6, "-0.1": 12.3, "+0.1": 11.3, "+0.2": 11.3}, "conductivity_over_the_bulk's_if_all_states_had_one_lifetime": 1.1}, "[001]": {"in_quanta_of_2e2_over_h_per_nm_of_width": 11.3, "per_area_of_the_cross_section_per_fOhm_m2": 1.31, "the_bulk's_per_fOhm_m2": 0.89, "over_the_bulk's": 1.47, "quanta_with_the_chemical_potential_shifted_by_eV": {"-0.2": 13.1, "-0.1": 12.4, "+0.1": 9.87, "+0.2": 9.79}, "conductivity_over_the_bulk's_if_all_states_had_one_lifetime": 1.06}}, "density_of_states_at_the_chemical_potential_per_eV_and_atom_of_the_conductor": 0.956, "the_bulk's_density_of_states": 0.411}}, "agreement_on_the_conductance_per_area": {"[1-1-1]": {"range_across_methods_as_percent_of_their_mean": 10, "it_is": "above the bulk's in every method"}, "[001]": {"range_across_methods_as_percent_of_their_mean": 12, "it_is": "above the bulk's in every method"}}, "inside_the_film": {"about": "In r²SCAN. The shares of the conductance along [1-1-1] weigh each state by its projections on the atoms' spheres, which favour d orbitals.", "layers": 3, "spacings_of_the_top_layers_in_the_bulk_and_here_A": [[2.244, 2.172], [2.244, 2.172]], "percent_of_the_conductance_by_layer_from_the_top": [["W", 40.1], ["W", 19.9], ["W", 40.1]]}, "structure_in_r²SCAN": {"repeat_A": [[2.7477, 0.0, 0.0], [-0.9159, 2.5906, 0.0]], "currents'_directions": {"[1-1-1]": [1.0, 0.0, 0.0], "[001]": [0.577, 0.816, 0.0]}, "atoms_A": [["W", 0.0, 0.0, 7.578], ["W", 0.916, 1.295, 9.75], ["W", 0.0, 0.0, 11.922]]}, "run_times": ["r²SCAN relaxation of a bulk crystal, in VASP, 2 runs (1 atoms): 13 to 32 s each on 16 vCPUs (AMD EPYC, Intel Xeon).", "r²SCAN bands of a bulk crystal, in VASP (1 atoms): 272 s on 16 vCPUs (AMD EPYC).", "PBEsol relaxation of a bulk crystal, in VASP, 2 runs (1 atoms): 5 to 12 s each on 16 vCPUs (AMD EPYC).", "PBEsol bands of a bulk crystal, in VASP (1 atoms): 67 s on 16 vCPUs (Intel Xeon).", "RPBE relaxation of a bulk crystal, in VASP, 2 runs (1 atoms): 11 to 16 s each on 16 vCPUs (AMD EPYC, Intel Xeon).", "RPBE bands of a bulk crystal, in VASP (1 atoms): 48 s on 16 vCPUs (Intel Xeon).", "PBEsol bands with spin–orbit coupling of a bulk crystal, in VASP (1 atoms): 193 s on 16 vCPUs (Intel Xeon).", "PBEsol relaxation of a film, in VASP, 2 runs (3 atoms): 52 to 81 s each on 16 vCPUs (AMD EPYC, Intel Xeon).", "r²SCAN relaxation of a film, in VASP (3 atoms): 88 s on 16 vCPUs (AMD EPYC).", "r²SCAN single point of a film, in VASP, 2 runs (3 atoms): 181 to 218 s each on 16 vCPUs (AMD EPYC, Intel Xeon).", "r²SCAN bands of a film, in VASP (3 atoms): 684 s on 16 vCPUs (Intel Xeon).", "r²SCAN single point of a bulk crystal, in VASP (1 atoms): 51 s on 16 vCPUs (Intel Xeon).", "PBEsol bands of a film, in VASP (3 atoms): 247 s on 16 vCPUs (Intel Xeon).", "PBEsol single point of a bulk crystal, in VASP (1 atoms): 38 s on 16 vCPUs (Intel Xeon).", "RPBE bands of a film, in VASP (3 atoms): 407 s on 16 vCPUs (Intel Xeon).", "RPBE single point of a bulk crystal, in VASP (1 atoms): 40 s on 16 vCPUs (Intel Xeon).", "PBEsol bands with spin–orbit coupling of a film, in VASP (3 atoms): 1,541 s on 16 vCPUs (Intel Xeon)."]}